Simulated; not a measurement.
{"subject": "a clean grain boundary", "material": "Mo (bcc)", "boundary": "Σ77 (645)[11-2] symmetric tilt boundary", "method": "Plane-wave PAW DFT in our DFT code, at 0 K, without vibrations or spin–orbit coupling. The cell is a periodic bicrystal of 134 atoms, with two equivalent boundaries about 12 Å apart. r²SCAN relaxed its atoms (to 0.01 eV/Å, from a shaken start in place of the program's test for saddles) and its third vector, with the other two held at r²SCAN's bulk lattice. The boundary's energy is the bicrystal's excess over the perfect crystal, on the same k-points in the plane. The work of separation is the energy to part one boundary into two faces in the same repeat, so it has no plastic work and no larger reconstruction. The faces are as the cut leaves them, and may keep part of the boundary. r²SCAN relaxed the faces on a coarser mesh, and their energy is on the bicrystal's. The values in PBEsol and RPBE are single points on r²SCAN's structures, scaled evenly to each method's own bulk volume. The bicrystal's mesh has 40 k-points, a Gaussian smearing of 0.15 eV is extrapolated to none, and the smooth cutoff's middle is 450 eV in r²SCAN, 450 eV in PBEsol and 450 eV in RPBE. The search for lower electronic states was on for these energies.", "search": "Potentials only proposed the structures. 1,677 trials, many with annealing, varied the grains' slide and the boundary's number of atoms, in one coincidence cell alone. Most ran on the learned potential NEP89, and the learned potential PET-MAD ranked the best. The first two searches, which were independent, ended on the same energy. r²SCAN relaxed 3 candidates, and this is the lowest that ended soundly, or the simplest within 0.003 J/m² plus 0.7% of it. The cut is the weakest that the potential found among 129 flat and wavy ones, with the two weakest compared in r²SCAN.", "lab_check": "This sort missed its lab check, of clean boundaries in metals. The median of three of our higher-energy boundaries stood for a polycrystal. The energies were measured hot, and ours are at 0 K. Works of separation are unchecked.", "our_tests": "These are of samples from all our crystals. Of 62 boundaries searched again, about three times as long and from other seeds, 4 fell by 3 to 5% in energy and no other by over 1%. In 30, grains 1.7 times as thick changed the energy by 1.3% on average (at most 6.5%), and the excess volume by 0.03 Å (10% of its mean). Relaxing 13 again, with no symmetry and the program's own tolerances and test for saddles, left 12 within 0.5%, while one grain of the other transformed. On six, VASP's r²SCAN was within 3% of our DFT code's in the work of separation, and in the energy within 4%, or 0.003 J/m² for a twin of 0.02.", "geometry": {"relation": "The upper grain is the lower one turned by 180° about the boundary's normal.", "disorientation_deg": 55.1, "lower_grain's_directions": {"x": "[11-2]", "y": "[-13 17 2]"}, "r²SCAN_lattice_constants_A": [3.151, 3.151, 3.151], "in_series": ["symmetric tilt about [11-2], at 161.4° (the tilt angle, which is 0° on (1-10))"]}, "boundary_energy_J_m2": {"r²SCAN": 2.081, "PBEsol": 2.022, "RPBE": 1.854}, "work_of_separation_J_m2": {"r²SCAN": 4.47, "PBEsol": 4.78, "RPBE": 3.85}, "agreement": "The methods agree on the sign of the boundary's energy, and span 11% of r²SCAN's value. The methods agree on the sign of the work of separation, and span 21% of r²SCAN's value.", "r²SCAN_form": {"about": "A bond joins atoms within 3.8 Å. An atom is disturbed if its nearest shells, of twelve or more atoms, lie, as a root mean square, over a tenth of the shortest bond from their places in either grain. A hole's radius is the distance from its middle to the nearest nucleus. Counts are for one boundary.", "excess_volume_A3_per_A2": 0.23, "repeat_in_coincidence_cells": 1, "repeat's_area_A2": 87.1, "the_boundary's_plane_is": "no mirror or glide plane", "disturbed_atoms_per_nm2": 31.0, "net_bonds_missing_per_nm2": 9.2, "bonds_cut_in_separation_per_nm2": 59.7, "shortest_distances_A": {"bicrystal": {"Mo–Mo": 2.4}, "bulk": {"Mo–Mo": 2.73}}, "roomiest_hole's_radius_A": {"bicrystal": 2.18, "bulk": 1.76}}, "r²SCAN_sites": {"about": "The 12 most disturbed of the boundary's unlike sites, and then the bulk's.", "columns": ["element", "height_over_the_boundary_A", "in_each_repeat", "bonds", "shortest_bond_A", "mean_bond_A", "voronoi_volume_A3", "bader_charge_e"], "rows": [["Mo", 0.32, 1, 12, 2.4, 2.85, 15.0, -0.21], ["Mo", 0.43, 1, 12, 2.5, 2.82, 15.3, -0.12], ["Mo", 0.46, 1, 12, 2.58, 2.85, 15.9, -0.11], ["Mo", 0.54, 1, 14, 2.63, 2.97, 17.0, 0.02], ["Mo", 0.49, 1, 14, 2.62, 2.93, 16.2, 0.04], ["Mo", 0.77, 1, 15, 2.62, 3.1, 18.2, 0.04], ["Mo", -0.79, 1, 13, 2.52, 2.91, 15.5, -0.09], ["Mo", 1.08, 1, 13, 2.64, 2.99, 17.7, 0.0], ["Mo", -1.99, 1, 12, 2.4, 2.81, 14.8, -0.15], ["Mo", -0.76, 1, 13, 2.46, 2.88, 15.1, -0.1], ["Mo", -0.84, 1, 13, 2.64, 2.92, 16.6, 0.01], ["Mo", 0.73, 1, 15, 2.61, 3.04, 17.4, 0.09], ["Mo", "bulk", null, 14, 2.73, 2.91, 15.6, 0.0]]}, "r²SCAN_other_forms": [{"repeat_in_coincidence_cells": 1, "boundary_energy_J_m2": 2.101, "excess_volume_A3_per_A2": 0.25}, {"repeat_in_coincidence_cells": 1, "boundary_energy_J_m2": 2.27, "excess_volume_A3_per_A2": 0.29}], "r²SCAN_structure": {"about": "The relaxed bicrystal, in Cartesian Å. One boundary lies at z = 12.25, and the other at about 0.", "cell": [[7.718, 0.0, 0.0], [1.286, 11.287, 0.0], [0.0, 0.0, 24.508]], "atoms": ["Mo 2.05 6.82 0.32", "Mo 3.32 0.07 0.43", "Mo 5.87 4.62 0.46", "Mo 8.42 9.13 0.49", "Mo 2.00 2.34 0.54", "Mo 4.69 6.93 0.73", "Mo 5.97 0.18 0.77", "Mo 0.74 4.65 1.08", "Mo 3.40 9.19 1.67", "Mo 4.67 2.45 1.72", "Mo 7.18 7.00 1.84", "Mo 0.74 0.25 1.91", "Mo 3.34 4.78 2.06", "Mo 6.00 9.37 2.28", "Mo 7.26 2.60 2.39", "Mo 2.06 7.16 2.76", "Mo 3.36 0.45 2.91", "Mo 5.91 4.97 3.03", "Mo 8.47 9.54 3.20", "Mo 2.05 2.78 3.32", "Mo 4.66 7.29 3.60", "Mo 5.96 0.57 3.73", "Mo 0.79 5.09 3.89", "Mo 3.36 9.67 4.17", "Mo 4.65 2.92 4.28", "Mo 7.21 7.46 4.48", "Mo 0.79 0.72 4.62", "Mo 3.35 5.25 4.81", "Mo 5.93 9.80 5.00", "Mo 7.23 3.06 5.13", "Mo 2.06 7.60 5.39", "Mo 3.37 0.87 5.54", "Mo 5.94 5.41 5.72", "Mo 8.51 9.95 5.92", "Mo 2.08 3.21 6.06", "Mo 4.64 7.75 6.27", "Mo 5.94 1.00 6.40", "Mo 0.79 5.56 6.63", "Mo 3.35 10.11 6.83", "Mo 4.64 3.37 6.96", "Mo 7.20 7.91 7.18", "Mo 0.79 1.16 7.32", "Mo 3.36 5.71 7.52", "Mo 5.93 10.23 7.68", "Mo 7.23 3.49 7.79", "Mo 2.06 8.06 8.10", "Mo 3.35 1.32 8.23", "Mo 5.92 5.87 8.43", "Mo 8.52 10.38 8.62", "Mo 2.11 3.65 8.75", "Mo 4.61 8.20 8.95", "Mo 5.92 1.45 9.03", "Mo 0.78 6.06 9.33", "Mo 3.33 10.57 9.55", "Mo 4.61 3.84 9.69", "Mo 7.25 8.33 9.94", "Mo 0.85 1.55 10.05", "Mo 3.34 6.15 10.20", "Mo 5.93 10.69 10.25", "Mo 7.26 3.91 10.27", "Mo 1.96 8.56 10.99", "Mo 3.27 1.88 11.06", "Mo 5.87 6.43 11.23", "Mo 8.47 10.86 11.33", "Mo 1.99 4.17 11.41", "Mo 4.60 8.69 11.47", "Mo 5.92 1.93 11.49", "Mo 6.95 4.47 12.58", "Mo 5.68 11.21 12.68", "Mo 3.13 6.66 12.72", "Mo 0.59 2.16 12.74", "Mo 7.01 8.95 12.79", "Mo 4.32 4.36 12.99", "Mo 3.03 11.11 13.02", "Mo 8.26 6.64 13.33", "Mo 5.60 2.10 13.92", "Mo 4.33 8.84 13.97", "Mo 1.82 4.29 14.10", "Mo 8.27 11.04 14.16", "Mo 5.66 6.51 14.31", "Mo 3.00 1.92 14.53", "Mo 1.74 8.69 14.64", "Mo 6.95 4.13 15.02", "Mo 5.65 10.84 15.16", "Mo 3.09 6.31 15.28", "Mo 0.53 1.75 15.45", "Mo 6.96 8.51 15.58", "Mo 4.35 4.00 15.85", "Mo 3.05 10.72 15.98", "Mo 8.22 6.20 16.14", "Mo 5.65 1.62 16.42", "Mo 4.35 8.37 16.54", "Mo 1.79 3.83 16.74", "Mo 8.22 10.56 16.87", "Mo 5.65 6.04 17.06", "Mo 3.07 1.49 17.25", "Mo 1.78 8.22 17.39", "Mo 6.95 3.68 17.65", "Mo 5.64 10.41 17.80", "Mo 3.07 5.88 17.97", "Mo 0.50 1.34 18.17", "Mo 6.93 8.07 18.31", "Mo 4.36 3.54 18.52", "Mo 3.06 10.29 18.66", "Mo 8.22 5.72 18.88", "Mo 5.65 1.18 19.08", "Mo 4.36 7.92 19.21", "Mo 1.80 3.37 19.43", "Mo 8.21 10.13 19.58", "Mo 5.65 5.58 19.77", "Mo 3.07 1.06 19.94", "Mo 1.77 7.79 20.04", "Mo 6.94 3.23 20.36", "Mo 5.65 9.96 20.48", "Mo 3.08 5.41 20.69", "Mo 0.48 0.91 20.88", "Mo 6.90 7.63 21.01", "Mo 4.39 3.08 21.20", "Mo 3.08 9.84 21.28", "Mo 8.23 5.23 21.58", "Mo 5.68 0.72 21.80", "Mo 4.40 7.44 21.95", "Mo 1.75 2.96 22.19", "Mo 8.16 9.73 22.31", "Mo 5.67 5.14 22.45", "Mo 3.07 0.59 22.51", "Mo 1.74 7.38 22.52", "Mo 7.04 2.73 23.24", "Mo 5.73 9.41 23.32", "Mo 3.14 4.86 23.48", "Mo 0.54 0.42 23.58", "Mo 7.01 7.12 23.67", "Mo 4.40 2.59 23.72", "Mo 3.08 9.36 23.74"]}, "run_times": ["search for the boundary's low forms, on the learned potential NEP89 (in LAMMPS) and the learned potential PET-MAD, 2 runs: 470 to 508 s each on 16 vCPUs (AMD EPYC).", "r²SCAN relaxation of the bulk, in our DFT code (1 atoms): 12 s on 16 vCPUs (AMD EPYC).", "r²SCAN relaxation of one form of the boundary, with single points of it and of the perfect crystal, in our DFT code, 3 runs (134 to 138 atoms): 388 to 864 s each on 32 vCPUs (AMD EPYC).", "r²SCAN single points of the bicrystal and the perfect crystal, in our DFT code, 3 runs (134 to 138 atoms): 1,426 to 2,094 s each on 32 vCPUs (AMD EPYC).", "search for the weakest cut, on the learned potential PET-MAD (134 atoms): 67 s on 16 vCPUs (Intel Xeon).", "r²SCAN relaxation and single point of the cleaved cell, in our DFT code, 2 runs (134 atoms): 1,559 to 2,083 s each on 32 vCPUs (AMD EPYC).", "PBEsol relaxation of the bulk, in our DFT code (1 atoms): 13 s on 16 vCPUs (AMD EPYC).", "PBEsol single points of the bicrystal and the perfect crystal, in our DFT code (134 atoms): 976 s on 32 vCPUs (AMD EPYC).", "PBEsol single point of the cleaved cell, in our DFT code (134 atoms): 530 s on 32 vCPUs (AMD EPYC).", "RPBE relaxation of the bulk, in our DFT code (1 atoms): 13 s on 16 vCPUs (AMD EPYC).", "RPBE single points of the bicrystal and the perfect crystal, in our DFT code (134 atoms): 1,192 s on 32 vCPUs (Intel Xeon).", "RPBE single point of the cleaved cell, in our DFT code (134 atoms): 531 s on 32 vCPUs (AMD EPYC)."]}